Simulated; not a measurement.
{"formula": "IrGe2", "space_group": "Pnnm", "property": "Bader charges", "method": {"name": "r²SCAN, with Bader's analysis of the density", "program": "our DFT code", "known_error": "In our tests on over 100 crystals, our DFT code's and VASP's mean charges of an element differed by 0.01 e in the median, and by about 0.3 e at most, in perchlorates, where our DFT code's match a calculation with all the electrons."}, "notes": ["A Bader charge is not an oxidation state: in a salt it's usually smaller, and in an alloy it also counts how the atoms share the space.", "Our own script averages the atoms' charges, and gives any maximum of the density on a bond between two like atoms of a non-metal or metalloid to those atoms.", "Electrons between the atoms, as in an electride, count as an atom's unless the density has a maximum there.", "The values leave out spin–orbit coupling."], "structure": {"cell": {"a": 5.866, "b": 6.041, "c": 2.902}, "sites": [["Ir", "2a", 0, 0, 0], ["Ge", "4g", 0.1779, 0.3785, 0]], "relaxed_in": "r²SCAN", "starting_structure": "a calculated one from the Alexandria database"}, "values": {"mean_charges_e": {"Ir": -0.79, "Ge": 0.39}, "mean_basin_volumes_Å3": {"Ir": 19.8, "Ge": 15.8}}, "ground_state": {"method": "r²SCAN", "program": "our DFT code", "energy_above_hull_meV_per_atom": 37, "magnetic_order": "none"}, "run_times": {"this_property": ["Our DFT code, r²SCAN single point with Bader charges (6 atoms, 882 k-points): 29 s on 4 vCPUs (AMD EPYC)."]}}